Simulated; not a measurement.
{"formula": "LaV3O9", "space_group": "P2_1/m", "property": "point defect", "of": {"defect": "Mo on V's site", "site": ["V", "4f", 0.4441, 0.5725, 0.3011]}, "method": {"name": "HSE06 supercell at one k-point, with the atoms held where r²SCAN left them after a search in PBEsol, and corrected for its size", "program": "VASP 6.6.1, with our DFT code for the band gap and the permittivities, and pydefect 0.10.1 for the correction", "known_error": "Twenty donors' levels were 0.13 eV from measured ones on average, but the eight deeper than 0.1 eV were 0.3 off and the worst 1.2."}, "notes": ["Only the nearest neighbours are listed, so longer bonds may be left out.", "In such a compound of V, HSE06's gap may be too wide as well as too narrow, and the levels' depths err with it.", "The remaining notes are on the crystal's structure and ground state.", "In our tests on thirteen oxides of pentavalent V, the gap in r²SCAN was from 13% narrower than the measured one to 30% wider, and more often wider."], "caution": "Some of these results are doubtful; see the notes after them.", "structure": {"cell": {"a": 4.974, "b": 9.489, "c": 7.44, "beta": 100.25}, "sites": [["La", "2e", 0.0784, 0.25, 0.0009], ["V", "2e", 0.7358, 0.25, 0.3487], ["V", "4f", 0.4441, 0.5725, 0.3011], ["O", "2e", 0.0654, 0.25, 0.3532], ["O", "2e", 0.6141, 0.25, 0.125], ["O", "2e", 0.7165, 0.25, 0.723], ["O", "4f", 0.2227, 0.0089, 0.1442], ["O", "4f", 0.2817, 0.1096, 0.7815], ["O", "4f", 0.3883, 0.5926, 0.5598]], "relaxed_in": "r²SCAN", "starting_structure": "a calculated one from the Materials Project"}, "values": {"host_band_gap_eV": 4.2, "stable_charges": [1, 0], "transition_levels": [{"charges": "+1/0", "above_valence_band_eV": 3.28, "below_conduction_band_eV": 0.92}]}, "ground_state": {"method": "r²SCAN", "program": "our DFT code", "energy_above_hull_meV_per_atom": 14, "magnetic_order": "none"}, "notes_on_the_results": {"notes": ["Charges from +1 to −1 were calculated, in a supercell of 78 atoms whose images lie 9.5 Å apart. There, at one mean-value k-point, away from Γ, VASP relaxed ten defect structures with PBEsol, and then, with r²SCAN, the best at each charge that the defect held. A relaxation stops, often at its first step in the second functional, once it is predicted to gain under 4 meV more in the first or 8 meV in the second, and that gain is counted. One that runs out of steps may have up to 50 meV left. The size correction (after Kumagai and Oba) uses a static permittivity of 10 to 20 by axis. Of two sites it is on the one that is lowest at a charge of +1, by 0.25 eV in PBEsol. Its other charges were started only there, and on another site its levels may differ.", "VASP then ran HSE06 on two of the defect's structures and on the perfect cell, with the atoms held. Those are the states that were stable in r²SCAN or might become so, and the hybrid hasn't tested any other charge. The valence-band top is the perfect cell's highest level, moved by r²SCAN's step from its k-point to the true top, and the gap of 4.2 eV is HSE06's by our DFT code.", "As the Fermi level rises through the gap, the defect's charge goes from +1 to 0. (+1/0) lies 3.28 eV above the valence-band top and 0.92 eV below the conduction-band bottom. No negative state was found to be stable in the gap.", "Counting from the valence-band top, the study from r²SCAN's energies, in the same gap, has (+1/0) at 3.22 eV.", "At a charge of +1, it has 5 O at 1.69 to 2.03 Å, where V had 5 O at 1.63 to 2.00 Å. At a charge of 0, with one unpaired electron and 68% of the atoms' spin on one V, it has 5 O at 1.72 to 2.04 Å, where V had 5 O at 1.63 to 2.00 Å.", "At a charge of 0, HSE06 leaves a force of 1.9 eV/Å, net of any in the perfect cell, on an atom, so that state might gain up to some tenths of an eV by relaxing.", "Where Mo has a partly filled d or f shell, its levels are less sure, since its structures and spins are r²SCAN's, and a hybrid too can misplace such a shell. At a charge of −1 the extra electrons spread widely from each of the search's usual starting structures that settled in PBEsol, whose conduction band lies too low. So four distorted starting structures were relaxed again at a k-point where that band lies 0.16 eV higher. None gave a settled structure with those electrons localised in the gap. A DX centre isn't ruled out."]}, "run_times": {"this_property": ["Our DFT code, r²SCAN single point (26 atoms, 24 k-points): 10 s on 4 vCPUs (AMD EPYC).", "Our DFT code, HSE06 single point with band energies (26 atoms, 24 k-points, bands at 3 k-points): 2.2 min on 16 vCPUs (AMD EPYC).", "Our DFT code, r²SCAN single point with band energies (26 atoms, 63 k-points, bands at 4 k-points): 9 s on 16 vCPUs (AMD EPYC).", "Our DFT code, r²SCAN DFPT Γ-point phonons, permittivity and Born charges with their ground state (26 atoms, 48 k-points, further k-points of its own for the field's response): 98 s on 16 vCPUs (AMD EPYC).", "pydefect, finite-size charge corrections, 11 runs: 1 to 3 s each on 4 vCPUs (AMD EPYC), summing to 19 s.", "Its runs, timed or not, include those on the perfect crystal, and the semilocal search for the defect's structures."]}}